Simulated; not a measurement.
{"material": "amorphous Ge₃₉Si₁₁S₅₀", "nominal_atomic_percent": {"Ge": 39.0, "S": 50.0, "Si": 11.0}, "how_its_cells_were_made": "A learned potential (a NEP) cooled 6 melts of about 100 atoms (starting temperature 1200 K) at 0.7 K/ps, under 0.3 GPa, and another, PET-MAD, annealed them. VASP, in r²SCAN+rVV10 without spin, then relaxed each glass's atoms and volume at 0 K. The melts were cooled under a load, which was chosen to bring six trial glasses near their measured densities. So fast a quench leaves more disorder than a real glass has, and the composition may really crystallise or unmix.", "cell": "Number 3 of 6. One cell's values scatter about the glass's.", "atoms_in_the_cell": {"Ge": 39, "S": 50, "Si": 11}, "structure": {"method": "A learned potential's quench, last relaxed in r²SCAN+rVV10 by our DFT code.", "cubic_cell_side_angstrom": 13.418, "positions_angstrom": {"Ge": [[3.98, 13.39, 5.08], [11.77, 5.17, 1.11], [10.84, 7.2, 9.57], [8.33, 4.91, 12.5], [12.98, 4.5, 3.19], [5.4, 11.43, 8.41], [5.32, 9.8, 4.95], [1.16, 3.63, 1.58], [2.39, 11.39, 1.52], [2.64, 5.74, 7.02], [10.85, 7.22, 0.18], [2.43, 2.0, 11.86], [6.24, 11.92, 12.67], [10.96, 9.34, 11.11], [3.9, 13.09, 2.6], [2.05, 12.36, 6.45], [3.3, 10.17, 11.65], [5.56, 10.23, 10.64], [3.66, 8.43, 13.4], [3.39, 8.47, 3.98], [5.87, 12.07, 5.89], [13.18, 6.53, 4.64], [6.42, 2.66, 13.12], [9.72, 12.89, 10.98], [2.08, 6.44, 11.01], [6.74, 8.19, 11.48], [13.16, 3.84, 12.84], [7.14, 1.3, 1.83], [7.17, 7.51, 1.72], [4.51, 1.24, 10.53], [4.08, 3.67, 7.27], [8.6, 9.9, 11.53], [4.96, 2.22, 5.3], [5.58, 3.02, 9.13], [11.4, 11.65, 8.45], [1.75, 7.63, 5.69], [3.08, 2.02, 1.98], [2.02, 8.86, 1.86], [7.17, 1.46, 4.42]], "S": [[11.75, 11.47, 10.87], [6.44, 8.49, 6.44], [8.85, 2.83, 5.06], [4.67, 3.32, 3.2], [12.07, 8.16, 3.44], [11.56, 6.4, 6.22], [12.18, 2.5, 6.69], [5.98, 12.65, 1.65], [10.35, 6.05, 11.65], [6.4, 0.69, 11.74], [2.83, 12.07, 12.78], [1.07, 0.98, 4.52], [9.31, 0.76, 1.43], [0.08, 12.9, 8.36], [5.9, 9.02, 0.21], [8.5, 11.35, 9.69], [12.06, 1.84, 13.41], [2.68, 4.08, 10.5], [0.33, 12.41, 1.66], [6.83, 5.13, 6.79], [7.06, 9.52, 3.32], [8.44, 11.54, 13.1], [2.01, 4.24, 5.05], [10.35, 0.43, 8.6], [12.97, 2.57, 9.91], [11.57, 2.8, 3.53], [1.49, 9.91, 10.3], [9.52, 4.15, 8.3], [0.67, 5.29, 8.08], [3.93, 13.03, 9.13], [8.79, 6.7, 4.28], [9.74, 9.5, 5.71], [7.84, 12.84, 5.2], [2.34, 2.19, 7.74], [9.14, 8.47, 0.91], [12.26, 8.76, 12.88], [3.48, 7.27, 9.03], [3.95, 6.47, 12.38], [8.52, 7.51, 8.9], [1.25, 10.96, 4.67], [7.01, 1.76, 7.88], [2.42, 5.54, 1.78], [3.59, 10.3, 7.36], [4.0, 2.78, 0.02], [9.65, 4.26, 1.28], [6.57, 4.82, 10.17], [4.67, 6.53, 4.17], [11.64, 12.9, 4.52], [0.67, 8.75, 7.32], [9.09, 2.78, 11.79]], "Si": [[7.91, 5.52, 8.61], [7.99, 8.53, 5.01], [10.6, 7.72, 4.89], [10.05, 2.38, 0.23], [12.32, 1.19, 8.37], [1.25, 3.49, 8.99], [0.21, 12.55, 3.77], [8.07, 3.36, 6.94], [2.35, 9.01, 8.59], [12.43, 1.44, 4.88], [3.31, 5.02, 3.61]]}}, "density": {"method": "The volume that VASP's r²SCAN+rVV10 gave after the learned potential's quench.", "known_error": "It was about 4% under the measured density in 32 chalcogenide glasses and films.", "g_per_cm3": 3.26}, "thermal_conductivity": {"method": "Calculated by the harmonic theory of Allen and Feldman, in r²SCAN+rVV10 without spin, by our plane-wave PAW DFT code. That relaxed the cell's atoms again at its volume, to 0.003 eV/Å, and found its force constants by perturbation theory, at 300 eV and Γ. They were interpolated to 4×4×4 wavevectors, with the long-ranged forces of the Born charges. A mode's diffusivity sums its couplings to the others by the heat flux, and we gave that sum's delta function a Gaussian's standard deviation of 0.65 meV, which is four spacings of the lower half of the modes. The modes have Bose–Einstein statistics, and the structure is frozen at every temperature. Anharmonicity, the long free paths of sound waves, any electrons' heat and a film's interfaces are left out.", "known_error": "It usually reads low, and it failed its check on changes. For about 35 chalcogenide glasses and films at room temperature, it gave a median of about 0.75 of the measured value, and 0.6 to 1.15 for eight in ten. Most bulk selenides read about 0.7, as did Ge₂Sb₂Te₅, the best-measured film, while one laboratory's films and two Te-rich glasses mostly read high. It followed the changes among bulk Ge–Ga–Se glasses, but among like tellurides it did worse than assuming none. Other temperatures are unchecked, and many such glasses soften or crystallise below 600 K.", "at_300_k_w_per_m_k": 0.245, "along_x_y_and_z_at_300_k_w_per_m_k": [0.217, 0.246, 0.272], "by_temperature_w_per_m_k": {"100 K": 0.2, "150 K": 0.224, "200 K": 0.235, "250 K": 0.241, "300 K": 0.245, "400 K": 0.249, "500 K": 0.251, "600 K": 0.252}}, "dielectric_response": {"method": "Perturbation theory in r²SCAN+rVV10 by our DFT code, on one shifted k-point, with the ions' part from the harmonic modes at Γ. One soft mode can dominate that part in a cell.", "known_error": "These weren't checked against measurements, and defect levels in a quenched cell's gap can inflate them. In 99 chalcogenide cells the electronic constant was a median 6% above that of a method in VASP, and the static one 9%. In this cell, the program warned that the k-points may be too few for this response.", "electronic_dielectric_constant": 9.73, "static_dielectric_constant": 20.3, "mean_born_charges_e": {"Ge": 1.59, "S": -1.84, "Si": 2.73}}, "run_times": ["r²SCAN+rVV10 relaxation, perturbation theory with a field and Allen–Feldman sums in our DFT code (100 atoms): 561 s on 16 vCPUs (AMD EPYC)."]}